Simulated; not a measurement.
{"title": "SiH₂Cl* → SiHCl* + H*, at the two atoms of one dimer (Si–SiH₂Cl and Si–Cl) on Si(001)-2×1", "sort": "decomposition of an adsorbed fragment", "process": "epitaxy on Si from the vapour, or its doping, pretreatment or contamination", "equation": "SiH₂Cl* → SiHCl* + H*", "surface": "Si(001)-2×1: rows of dimers, eight to a cell. It is clean but for the reacting site. The site is the two atoms of one dimer (Si and Si), of which the first bears SiH₂Cl and the second Cl. In the equation, * marks a group on the surface.", "series": [{"series": "decomposition of an adsorbed fragment, as the reaction changes (crystal: Si; face: (001)-2×1; cover of the other sites: none; site: the two atoms of one dimer; other atom's group: Cl)", "what_changes": "the reaction", "here": "SiH₂Cl* → SiHCl* + H*, at the two atoms of one dimer (Si–SiH₂Cl and Si–Cl)"}, {"series": "decomposition of an adsorbed fragment, as the crystal changes (reaction: SiH₂Cl* → SiHCl* + H*; face: (001)-2×1; cover of the other sites: none; site: the two atoms of one dimer; other atom's group: Cl)", "what_changes": "the crystal", "here": "Si, at the two atoms of one dimer (Si–SiH₂Cl and Si–Cl)"}, {"series": "decomposition of an adsorbed fragment, as the crystal changes (reaction: SiH₂Cl* → SiHCl* + H*; face: (001)-2×1; cover of the other sites: none; other atom's group: Cl; strain: that of growth on Si; at the two atoms of one dimer (Si–SiH₂Cl and Si–Cl))", "what_changes": "the crystal", "here": "Si"}, {"series": "decomposition of an adsorbed fragment, as the face changes (reaction: SiH₂Cl* → SiHCl* + H*; crystal: Si; cover of the other sites: none; other atom's group: Cl)", "what_changes": "the face", "here": "(001)-2×1, at the two atoms of one dimer (Si–SiH₂Cl and Si–Cl)"}, {"series": "decomposition of an adsorbed fragment, as the site changes (reaction: SiH₂Cl* → SiHCl* + H*; crystal: Si; face: (001)-2×1; cover of the other sites: none; other atom's group: Cl)", "what_changes": "the site", "here": "at the two atoms of one dimer (Si–SiH₂Cl and Si–Cl)"}, {"series": "decomposition of an adsorbed fragment, as the site's atoms change (reaction: SiH₂Cl* → SiHCl* + H*; crystal: Si; face: (001)-2×1; cover of the other sites: none; site: the two atoms of one dimer; other atom's group: Cl)", "what_changes": "the site's atoms", "here": "at the two atoms of one dimer (Si–SiH₂Cl and Si–Cl)"}, {"series": "decomposition of an adsorbed fragment, as the strain changes (reaction: SiH₂Cl* → SiHCl* + H*; crystal: Si; face: (001)-2×1; cover of the other sites: none; other atom's group: Cl; at the two atoms of one dimer (Si–SiH₂Cl and Si–Cl))", "what_changes": "the strain", "here": "none"}, {"series": "decomposition of an adsorbed fragment, as the top layers change (reaction: SiH₂Cl* → SiHCl* + H*; crystal: Si; face: (001)-2×1; cover of the other sites: none; site: the two atoms of one dimer; other atom's group: Cl)", "what_changes": "the top layers", "here": "the crystal's own, at the two atoms of one dimer (Si–SiH₂Cl and Si–Cl)"}, {"series": "decomposition of an adsorbed fragment, as a guest atom changes (reaction: SiH₂Cl* → SiHCl* + H*; crystal: Si; face: (001)-2×1; cover of the other sites: none; other atom's group: Cl; at the two atoms of one dimer (Si–SiH₂Cl and Si–Cl))", "what_changes": "a guest atom", "here": "none"}], "method": {"slab": "The slab has 7 atomic layers, and was built at the bulk's r²SCAN+rVV10 lattice constants. Its lowest two layers are held, as is the underside's ending of H. The top's reconstruction and cover were chosen, and weren't tested against others. For this record DFT relaxed all but the 64 held atoms of the slab's 149 (Si₁₁₃H₃₄Cl₂), in a periodic cell of 15.37 by 15.37 Å at 90° (2.36 nm²) that is 25 Å high.", "dft": "Plane-wave PAW DFT in our DFT code, with a cutoff of 510 eV (around which the plane waves fade out), the single k-point (0.25, 0.25), Gaussian smearing of 0.02 eV and a dipole correction. Structures were converged on r²SCAN+rVV10's own forces, to 0.03 eV/Å unless a doubt says otherwise, by our optimiser, in which a learned potential only chooses the next point. Each energy is then a single point with a search for lower electronic states, magnetic ones included. The values in HSE06-D3(BJ), rev-vdW-DF2 and RPBE are such single points on r²SCAN+rVV10's structures, and not those methods' own minima or saddles. RPBE has no dispersion term, so can put a state that dispersion binds, as it does a large adsorbed molecule, far too high.", "search": "Paths were searched with the potential PET-MAD (PET-MAD-S 1.6, learned from r²SCAN without spin), with D3(BJ) added. From 13 choices of reacting atoms it relaxed 108 poses with the bonds half made, tried to climb from 20 of them to saddles, and drove the bonds from 10 other starts, and found 6 paths, repeats included. The choices were of these sorts: the group's H moves to a surface Si atom that is two bonds from its site, and its Si atom bonds to a surface Si atom that is bonded to its site; the group's H moves to a surface Si atom that is two bonds from its site, and its Si atom bonds to a surface Si atom that is two bonds from its site; the group's H moves to a surface Si atom that is two bonds from its site, and its Si atom bonds to a surface Si atom that is three or more bonds from its site; the group's H moves to a surface Si atom that is three or more bonds from its site, and its Si atom bonds to a surface Si atom that is bonded to its site; the group's H moves to a surface Si atom that is three or more bonds from its site, and its Si atom bonds to a surface Si atom that is two bonds from its site; the group's H moves to a surface Si atom that is three or more bonds from its site, and its Si atom bonds to a surface Si atom that is three or more bonds from its site. 4 of the lowest paths were then tried in DFT. The record gives one that runs downhill from the gas if there is one, and otherwise the lowest, preferring those without side reactions. Each saddle has a negative curvature in DFT, and was followed down on both sides. A lower path, or another reaction altogether, may exist.", "zero_point_terms": "They are harmonic, from the vibrations of 13 atoms at and around the reacting bonds, with all the others held. Each is for r²SCAN+rVV10's own states, and needn't suit a method whose value is between others.", "warnings": "The optimiser's points go through the program's interface for dynamics, which can warn of a trajectory's energy whenever the search jumps to an unrelated structure. A real change of electronic state at a given structure shows against its single point, and is then listed as a doubt."}, "known_errors": ["This sort of step missed our check against measurements. Against a barrier that we estimated from the measured lifetime of SiH₃ on Si(001) and an assumed prefactor, with zero-point terms added and the lowest of our mechanisms, r²SCAN+rVV10 was 0.34 eV too low (36% of its size). On the same structures the error was 0.34 eV (37%) in HSE06-D3(BJ), 0.53 eV (56%) in rev-vdW-DF2, 0.40 eV (43%) in RPBE.", "In 94 random steps of this kind, a second search with two to four times the tries found a path more than 0.1 eV lower, or one with no barrier, in 6, where barriers averaged 1.0 eV. Six slower ones hadn't ended, and neither search can find a mechanism that wasn't among its routes.", "On our structures, mostly of non-metals, VASP's single points repeated 133 of r²SCAN+rVV10's barriers to 0.008 eV on average (1% of their mean size), and 159 reaction energies to 0.012 eV (1%). A finer k-mesh moved such values by under 0.01 eV on average (under 1%), and by 0.17 eV at most.", "Energies are electronic ones, extrapolated to no smearing, with no zero-point, thermal or entropy terms and no spin–orbit coupling. They hold for this slab and coverage, and the slab's size wasn't varied for this case."], "doubts": ["Some of these results are doubtful; see the notes after them."], "reacting_bonds": {"site_and_mechanism": "the group's H moves to a surface Si atom that is three or more bonds from its site, and its Si atom bonds to a surface Si atom that is two bonds from its site", "bonds_to_form": ["H149–Si10", "Si146–Si15"], "bonds_to_break": ["Si146–H149"]}, "outcome": "Two saddles were found on the path.", "values": [{"quantity": "barrier", "definition": "The energy of saddle 1 less that of the surface before the step. It's the path's largest rise from a minimum to a later saddle. The path itself starts 0.25 eV above the latter, and no barrier between those two was calculated.", "eV": {"r²SCAN+rVV10": 0.96, "HSE06-D3(BJ)": 1.09, "rev-vdW-DF2": 1.08, "RPBE": 1.16}, "agreement": "The slab's 3 methods with dispersion span 0.13 eV, or 14% of r²SCAN+rVV10's value.", "zero_point_term_to_add_eV": {"r²SCAN+rVV10": -0.1}}, {"quantity": "reverse barrier", "definition": "The energy of saddle 1 less that of the path's end. It's the largest such rise on the way back from the path's end.", "eV": {"r²SCAN+rVV10": 1.58, "HSE06-D3(BJ)": 1.57, "rev-vdW-DF2": 1.36, "RPBE": 1.38}, "agreement": "The slab's 3 methods with dispersion span 0.22 eV, or 14% of r²SCAN+rVV10's value.", "zero_point_term_to_add_eV": {"r²SCAN+rVV10": -0.11}}, {"quantity": "reaction energy", "definition": "The energy of the path's end less that of the surface before the step. It's negative where the step releases energy. The product is the minimum in which this path ends, and may not be the lowest.", "eV": {"r²SCAN+rVV10": -0.62, "HSE06-D3(BJ)": -0.48, "rev-vdW-DF2": -0.28, "RPBE": -0.22}, "agreement": "The slab's 3 methods with dispersion agree on the sign, and span 0.34 eV, or 55% of r²SCAN+rVV10's value. RPBE, without dispersion, has the same sign as r²SCAN+rVV10.", "zero_point_term_to_add_eV": {"r²SCAN+rVV10": 0.01}}, {"quantity": "reaction energy to the lowest product found", "definition": "The same equation's energy, to the lowest product of a separate search over sites and conformers, which was built by rule and relaxed by DFT. No path to that product was calculated. This case's series take this value. Its route or site, before it relaxed: the group's Si atom bridges to a Si atom of the next dimer along the row, and what it loses takes that dimer's other atom. In it Si15 is bonded to Si27, Si16, Si146 and Si31; Si16 is bonded to H148, Si28, Si32 and Si15; Si146 is bonded to H149, Cl147, Si11 and Si15; H148 is bonded to Si16.", "eV": {"r²SCAN+rVV10": -0.91, "HSE06-D3(BJ)": -0.83, "rev-vdW-DF2": -0.76, "RPBE": -0.81}, "agreement": "The slab's 3 methods with dispersion agree on the sign, and span 0.15 eV, or 16% of r²SCAN+rVV10's value. RPBE, without dispersion, has the same sign as r²SCAN+rVV10."}], "rate_constants": {"about": "log₁₀ of rates in s⁻¹ over one saddle at one site, by harmonic transition-state theory. Each takes its method's energies, and r²SCAN+rVV10's quantum vibrations of the atoms that the zero-point terms cover, with those under 50 cm⁻¹ raised to that. The spread is that of the methods with dispersion. It isn't the whole error, since tunnelling, other paths, anharmonic motion and the other atoms' entropy are left out. None is given where a barrier is too low for the theory, or from a molecule that the method binds by under 3kT. They haven't been checked against measurements, and aren't rates of growth or etching.", "tables": [{"of": "From the surface before the step over saddle 1.", "rates": [{"celsius": 400, "log10_per_second": {"r²SCAN+rVV10": 6.1, "HSE06-D3(BJ)": 5.1, "rev-vdW-DF2": 5.2, "RPBE": 4.6}, "spread_in_decades": 1.0}, {"celsius": 600, "log10_per_second": {"r²SCAN+rVV10": 7.6, "HSE06-D3(BJ)": 6.9, "rev-vdW-DF2": 7.0, "RPBE": 6.5}, "spread_in_decades": 0.7}, {"celsius": 800, "log10_per_second": {"r²SCAN+rVV10": 8.6, "HSE06-D3(BJ)": 8.0, "rev-vdW-DF2": 8.1, "RPBE": 7.7}, "spread_in_decades": 0.6}, {"celsius": 1000, "log10_per_second": {"r²SCAN+rVV10": 9.3, "HSE06-D3(BJ)": 8.8, "rev-vdW-DF2": 8.8, "RPBE": 8.5}, "spread_in_decades": 0.5}]}, {"of": "Backwards from the path's end over saddle 1.", "rates": [{"celsius": 400, "log10_per_second": {"r²SCAN+rVV10": 2.6, "HSE06-D3(BJ)": 2.6, "rev-vdW-DF2": 4.2, "RPBE": 4.1}, "spread_in_decades": 1.6}, {"celsius": 600, "log10_per_second": {"r²SCAN+rVV10": 5.2, "HSE06-D3(BJ)": 5.2, "rev-vdW-DF2": 6.5, "RPBE": 6.3}, "spread_in_decades": 1.3}, {"celsius": 800, "log10_per_second": {"r²SCAN+rVV10": 6.8, "HSE06-D3(BJ)": 6.9, "rev-vdW-DF2": 7.9, "RPBE": 7.8}, "spread_in_decades": 1.1}, {"celsius": 1000, "log10_per_second": {"r²SCAN+rVV10": 8.0, "HSE06-D3(BJ)": 8.0, "rev-vdW-DF2": 8.9, "RPBE": 8.8}, "spread_in_decades": 0.9}]}]}, "notes": ["The search met a form of the surface 0.05 eV below the one that it began from, and energies count from the lower. A state that doesn't share that form may be too high by about as much.", "HSE06-D3(BJ)'s values are less sure, since the program warned of the surface before the step, saddle 1, saddle 2 and the path's end (dispersion reference change)."], "states": {"about": "All of these are r²SCAN+rVV10's, unless a key names another method. An atom's number is its place in the cell, and a bonded neighbour is any atom within about 1.3 times the sum of the covalent radii, which at a saddle can be a mere contact. Energies count from the surface before the step, with any arriving gas far away. An imaginary wavenumber is from DFT's curvature along a direction that the optimiser's model gave, so its size is a lower limit. Stiff vibrations are the harmonic ones above 1300 cm⁻¹, of the atoms around the reacting bonds alone. Bader's charges are left out where their basins were doubtful, and on a slab with covalent bonds between like atoms, where their signs can mislead. Löwdin's are on another scale, and are too positive by the electrons that their orbitals miss, as their mean shows. Atoms' moments are Hirshfeld's. A slab's gap and edges are those of the whole thin slab at its k-points, surface states and underside included, so they aren't the material's own. Those points omit Γ, so they can overstate even the slab's gap, and serve only to compare states. The dipole is the whole cell's, and is positive where its positive end is on top.", "in_order": [{"state": "the surface before the step", "is": "a minimum", "energy_eV": 0.0, "lengths_Å": {"H149–Si10": 6.24, "Si146–Si15": 4.78, "Si146–H149": 1.48}, "stiff_vibrations_per_cm": [2216, 2232], "bonded_neighbours_Å": {"Si10": "Si22 2.33, Si26 2.33, Si9 2.34", "Si15": "Si16 2.32, Si31 2.33, Si27 2.33", "Si146": "H149 1.48, H148 1.48, Cl147 2.08, Si11 2.33", "H149": "Si146 1.48"}, "loewdin_charges_e": {"Si10": 0.25, "Si15": 0.23, "Si146": 0.65, "H149": -0.06, "mean of all atoms": 0.04}, "gap_eV": {"r²SCAN+rVV10": 0.65, "HSE06-D3(BJ)": 1.03}, "band_edges_from_the_vacuum_eV": {"r²SCAN+rVV10": {"highest_filled": -5.38, "lowest_empty": -4.72}, "HSE06-D3(BJ)": {"highest_filled": -5.55, "lowest_empty": -4.52}}, "dipole_e_Å": -0.34}, {"state": "the path's start", "is": "a minimum", "energy_eV": 0.25, "lengths_Å": {"H149–Si10": 3.74, "Si146–Si15": 4.69, "Si146–H149": 1.48}}, {"state": "saddle 1", "is": "a saddle", "energy_eV": 0.96, "lengths_Å": {"H149–Si10": 1.65, "Si146–Si15": 4.58, "Si146–H149": 1.98}, "angles_deg": {"Si146–H149–Si10": 151, "H149–Si146–Si15": 102}, "imaginary_wavenumber_per_cm": 822, "stiff_vibrations_per_cm": [2181], "bonded_neighbours_Å": {"Si10": "H149 1.65, Si26 2.35, Si22 2.35, Si9 2.44", "Si15": "Si16 2.29, Si27 2.38, Si31 2.39", "Si146": "H148 1.49, Cl147 2.07, Si11 2.36", "H149": "Si10 1.65"}, "loewdin_charges_e": {"Si10": 0.14, "Si15": -0.13, "Si146": 0.55, "H149": -0.07, "mean of all atoms": 0.04}, "moments_muB": {"cell": -2.0, "Si9": -0.61, "Si146": -0.34, "Si10": -0.24}, "gap_eV": {"r²SCAN+rVV10": 0.59, "HSE06-D3(BJ)": 0.9}, "dipole_e_Å": -0.32}, {"state": "intermediate 1", "is": "a minimum", "energy_eV": 0.59, "lengths_Å": {"H149–Si10": 1.49, "Si146–Si15": 4.7, "Si146–H149": 3.8}}, {"state": "saddle 2", "is": "a saddle", "energy_eV": 0.74, "lengths_Å": {"H149–Si10": 1.49, "Si146–Si15": 3.55, "Si146–H149": 4.12}, "angles_deg": {"Si146–H149–Si10": 117, "H149–Si146–Si15": 104}, "imaginary_wavenumber_per_cm": 51, "stiff_vibrations_per_cm": [2175, 2183], "bonded_neighbours_Å": {"Si10": "H149 1.49, Si22 2.36, Si26 2.36, Si9 2.40", "Si15": "Si16 2.30, Si27 2.37, Si31 2.40", "Si146": "H148 1.49, Cl147 2.07, Si11 2.34", "H149": "Si10 1.49"}, "loewdin_charges_e": {"Si10": 0.16, "Si15": -0.1, "Si146": 0.48, "H149": -0.03, "mean of all atoms": 0.04}, "moments_muB": {"cell": 0.0, "Si9": -0.57, "Si146": 0.54, "Si16": 0.16}, "gap_eV": {"r²SCAN+rVV10": 0.5, "HSE06-D3(BJ)": 0.8}, "dipole_e_Å": -0.38}, {"state": "the path's end", "is": "a minimum", "energy_eV": -0.62, "lengths_Å": {"H149–Si10": 1.49, "Si146–Si15": 2.42, "Si146–H149": 4.69}, "stiff_vibrations_per_cm": [2174, 2180], "bonded_neighbours_Å": {"Si10": "H149 1.49, Si22 2.36, Si26 2.36, Si9 2.39", "Si15": "Si27 2.35, Si16 2.39, Si146 2.42, Si31 2.42", "Si146": "H148 1.49, Cl147 2.07, Si11 2.42, Si15 2.42", "H149": "Si10 1.49"}, "loewdin_charges_e": {"Si10": 0.17, "Si15": -0.01, "Si146": 0.57, "H149": -0.04, "mean of all atoms": 0.04}, "moments_muB": {"cell": 0.0, "Si16": 0.58, "Si9": -0.57}, "gap_eV": {"r²SCAN+rVV10": 0.73, "HSE06-D3(BJ)": 1.08}, "dipole_e_Å": -0.28}]}, "structures": {"about": "Positions in Å of the reacting groups and the atoms that hold them, with the vacuum along +z. The slab is periodic in its plane, so two bonded atoms may be printed a cell apart. The minima and saddles are r²SCAN+rVV10's.", "the path's start": "Si9 0.83 7.68 14.90; Si10 3.14 7.69 14.80; Si11 8.38 7.67 14.95; Si15 8.23 11.54 15.20; Si16 10.42 11.53 14.53; Si22 3.74 5.65 13.81; Si26 3.74 9.72 13.80; Si27 7.80 9.66 13.80; Si31 7.81 13.46 13.84; Si146 7.46 7.30 17.07; Cl147 7.41 5.24 17.38; H148 8.24 7.88 18.19; H149 6.06 7.77 17.14", "saddle 1": "Si9 0.94 7.68 15.01; Si10 3.37 7.69 14.91; Si11 8.21 7.70 14.97; Si15 8.21 11.53 15.16; Si16 10.41 11.53 14.53; Si22 3.76 5.68 13.76; Si26 3.75 9.69 13.75; Si27 7.78 9.67 13.74; Si31 7.80 13.47 13.83; Si146 6.47 7.52 16.55; Cl147 6.34 5.58 17.26; H148 6.48 8.43 17.73; H149 4.57 7.71 16.04", "saddle 2": "Si9 0.80 7.69 14.95; Si10 3.20 7.69 14.98; Si11 8.41 7.75 14.97; Si15 8.23 11.45 15.15; Si16 10.45 11.51 14.56; Si22 3.72 5.71 13.81; Si26 3.74 9.66 13.80; Si27 7.83 9.63 13.68; Si31 7.80 13.44 13.87; Si146 7.65 8.51 17.06; Cl147 6.27 7.24 17.93; H148 8.72 8.73 18.07; H149 3.67 7.70 16.40", "the path's end": "Si9 0.80 7.68 14.95; Si10 3.19 7.68 14.98; Si11 8.45 7.91 14.99; Si15 8.40 11.34 14.98; Si16 10.78 11.46 14.90; Si22 3.71 5.71 13.80; Si26 3.75 9.66 13.82; Si27 7.86 9.61 13.48; Si31 7.78 13.44 13.93; Si146 7.90 9.62 16.61; Cl147 5.88 9.60 17.03; H148 8.60 9.63 17.92; H149 3.65 7.65 16.40"}, "notes_on_the_results": {"doubts": ["In at least one state a bare dimer is flat, with opposed spins, where the clean face's are buckled. ", "The program warned of the lowest product in HSE06-D3(BJ) (dispersion reference change).", "The total spin changes between the path's start and saddle 1. The crossing between the spin states wasn't calculated, and may lie higher or slow the step.", "The total spin changes between saddle 1 and intermediate 1. The crossing between the spin states wasn't calculated, and may lie higher or slow the step."]}, "run_times": ["relaxations with the learned potential PET-MAD and D3(BJ) (149 atoms): 81 s on 8 vCPUs (AMD EPYC).", "r²SCAN+rVV10 relaxation in our DFT code, with the learned potential PET-MAD choosing the steps, 21 runs (149 atoms): 72 to 1,579 s each on 16 vCPUs (AMD EPYC, Intel Xeon).", "r²SCAN+rVV10 single point in our DFT code, with a search for lower electronic states, 37 runs (149 atoms): 127 to 972 s each on 16 vCPUs (AMD EPYC, AMD EPYC 9755, Intel Xeon, Intel Xeon 6975P-C).", "search for the step's paths with the learned potential PET-MAD and D3(BJ) (149 atoms): 6,958 s on 16 vCPUs (AMD EPYC).", "r²SCAN+rVV10 search for saddles and their ends in our DFT code, with the learned potential PET-MAD choosing the steps, 4 runs (149 atoms): 2,969 to 9,631 s each on 16 vCPUs (Intel Xeon).", "rev-vdW-DF2 single point in our DFT code, with a search for lower electronic states, 2 runs (149 atoms): 66 to 77 s each on 16 vCPUs (AMD EPYC).", "RPBE single point in our DFT code, with a search for lower electronic states, 2 runs (149 atoms): 77 to 89 s each on 16 vCPUs (AMD EPYC, Intel Xeon 6975P-C).", "HSE06-D3(BJ) single point in our DFT code, with a search for lower electronic states (149 atoms): 498 s on 16 vCPUs (AMD EPYC).", "rev-vdW-DF2 single points on 3 structures in our DFT code, with a search for lower electronic states, 2 runs (149 atoms): 576 to 682 s each on 16 vCPUs (AMD EPYC, Intel Xeon).", "RPBE single points on 3 structures in our DFT code, with a search for lower electronic states, 2 runs (149 atoms): 434 to 745 s each on 16 vCPUs (AMD EPYC, AMD EPYC 9755).", "HSE06-D3(BJ) single points on 3 structures in our DFT code, with a search for lower electronic states (149 atoms): 69 s on one H200.", "r²SCAN+rVV10 force constants by finite differences in our DFT code, 7 runs (149 atoms): 1,498 to 11,106 s each on 16 vCPUs (AMD EPYC, Intel Xeon).", "HSE06-D3(BJ) single points on 3 structures in our DFT code, with a search for lower electronic states (149 atoms): 78 s on one H100.", "search for the lowest product with the learned potential PET-MAD and D3(BJ) (149 atoms): 625 s on 16 vCPUs (AMD EPYC).", "HSE06-D3(BJ) single point in our DFT code, with a search for lower electronic states (149 atoms): 23 s on one H100."]}